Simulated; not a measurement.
{"material": "amorphous Si₀.₈Hf₀.₂O₂ on monolayer WSe₂", "family": "amorphous insulators on monolayer channels", "design": {"channel": "WSe2", "host": "Si", "guest": "Hf", "share": 0.2, "nitrogen": 0}, "what": "one cell of amorphous Si₀.₈Hf₀.₂O₂", "formula": "Hf7O70Si28", "method": "Quenched from the melt with the learned potential PET-MAD, which also gave the vibrations, and relaxed with its cell in r²SCAN (our DFT code). The gap with vibrations is from one snapshot, so its difference from the gap at rest is noisy. A gap is at Γ. It passes over one filled level for every 20 anions, and up to as many empty ones that are spread over fewer than ten atoms. The optical permittivity is from r²SCAN in VASP.", "check_against_measurements": {"summary": "This method failed its check, against 20 barriers for holes by photoemission on MoS₂ and WS₂ of one or more layers. A change of insulator was 1.31 eV off (root mean square), where 0.5 was allowed and predicting no change gives 1.28. The values were 1.0 eV off, and the worst, one each of TiO₂ and ZnO, 2.5 eV. Three changes of channel on silica were 0.95 eV off, against 0.57. Six conduction edges by internal photoemission were from 0.4 eV too low to 1.4 eV too high. These figures are from before hydrogen was tethered to the anions in the melt. The channel's gap, which the barrier for electrons subtracts, is unchecked, as are the density, the permittivity and the bonds.", "properties": {}}, "caveats": ["By our own rule, a cell is partly crystallised if its cations' strongest Bragg peak is over half a perfect crystal's. Glassy ones have 0.15 to 0.4 of it, and some lie between.", "The hybrid's gaps of these glasses can miss those of real films by about 2 eV either way. Silica's is 9.9 eV against a measured 8.9 (Afanas'ev and Stesmans, 2000)."], "quench_ps": 13.8, "partly_crystallised": false, "density_g_cm3": 3.282, "optical_permittivity_zz": 2.362, "gap_ev": {"r2scan": 5.658, "hse06": 6.757, "dielectric_dependent_pbe0": 9.243, "dielectric_dependent_pbe0_with_vibrations": 8.845}, "cations": {"Hf": {"anions_around": 5.286, "median_bond_angstrom": 1.997}, "Si": {"anions_around": 4.0, "median_bond_angstrom": 1.62}}, "largest_force_left_ev_angstrom": 0.032, "structure_from_learned_potential": {"lattice_angstrom": [[11.654, 0.0, 0.0], [0.0, 11.654, 0.0], [0.0, 0.0, 11.654]], "sites_fractional": [["O", 0.8695, 0.2521, 0.3817], ["Hf", 0.784, 0.3652, 0.4662], ["Si", 0.6401, 0.9082, 0.2514], ["O", 0.2505, 0.3585, 0.2504], ["Si", 0.1571, 0.6239, 0.5197], ["Si", 0.9399, 0.1773, 0.2919], ["O", 0.1074, 0.9142, 0.2211], ["O", 0.5419, 0.827, 0.5555], ["O", 0.513, 0.0904, 0.0572], ["O", 0.3773, 0.1251, 0.2337], ["O", 0.6927, 0.4561, 0.3473], ["O", 0.9688, 0.9882, 0.8004], ["O", 0.933, 0.956, 0.0858], ["Si", 0.499, 0.2187, 0.0019], ["O", 0.9777, 0.2117, 0.9497], ["Si", 0.275, 0.8914, 0.9761], ["Hf", 0.8511, 0.8096, 0.517], ["Si", 0.2955, 0.6219, 0.9216], ["Hf", 0.6808, 0.6284, 0.2564], ["Si", 0.3231, 0.2353, 0.6189], ["O", 0.559, 0.055, 0.5361], ["O", 0.9835, 0.8293, 0.3848], ["O", 0.1066, 0.3918, 0.9183], ["O", 0.666, 0.9136, 0.3883], ["O", 0.605, 0.2646, 0.925], ["Si", 0.0859, 0.4948, 0.0094], ["Si", 0.2658, 0.8304, 0.6471], ["O", 0.3065, 0.9898, 0.8817], ["O", 0.2998, 0.9507, 0.5848], ["Si", 0.3018, 0.4862, 0.6836], ["O", 0.1156, 0.6273, 0.3872], ["O", 0.1911, 0.584, 0.0053], ["O", 0.0578, 0.247, 0.2715], ["O", 0.3843, 0.2083, 0.9241], ["O", 0.0975, 0.0439, 0.6287], ["Si", 0.0542, 0.9445, 0.3453], ["O", 0.1365, 0.8877, 0.002], ["Si", 0.0491, 0.9341, 0.702], ["Si", 0.6236, 0.9344, 0.519], ["O", 0.0472, 0.5819, 0.5973], ["O", 0.8368, 0.6596, 0.5958], ["O", 0.776, 0.0675, 0.9831], ["O", 0.997, 0.7446, 0.1259], ["Si", 0.3039, 0.1248, 0.8493], ["Si", 0.2028, 0.0403, 0.5382], ["O", 0.8085, 0.7111, 0.3701], ["O", 0.2053, 0.7498, 0.5524], ["O", 0.5861, 0.6435, 0.7021], ["O", 0.0719, 0.4391, 0.1382], ["Si", 0.541, 0.598, 0.0121], ["O", 0.85, 0.6023, 0.1742], ["O", 0.8743, 0.1593, 0.1705], ["O", 0.4457, 0.2532, 0.5559], ["O", 0.8184, 0.7319, 0.9726], ["O", 0.4763, 0.3092, 0.1048], ["Si", 0.6549, 0.2792, 0.7954], ["O", 0.1642, 0.86, 0.7407], ["Si", 0.5658, 0.4869, 0.4076], ["Si", 0.8261, 0.0438, 0.1093], ["O", 0.1615, 0.9864, 0.4185], ["O", 0.3057, 0.7619, 0.9317], ["O", 0.9139, 0.5233, 0.4206], ["Si", 0.4307, 0.0253, 0.152], ["O", 0.7858, 0.2359, 0.786], ["O", 0.5101, 0.9474, 0.233], ["O", 0.2604, 0.5394, 0.5621], ["O", 0.5821, 0.19, 0.7173], ["O", 0.67, 0.2524, 0.5169], ["O", 0.6608, 0.7833, 0.2018], ["O", 0.5506, 0.6175, 0.3695], ["Hf", 0.9601, 0.6565, 0.3141], ["Si", 0.5213, 0.7741, 0.6818], ["Si", 0.9164, 0.5497, 0.5618], ["O", 0.9697, 0.5658, 0.9831], ["O", 0.5814, 0.5574, 0.1362], ["O", 0.4744, 0.3933, 0.3677], ["O", 0.2663, 0.3501, 0.6752], ["O", 0.9758, 0.8549, 0.6173], ["O", 0.862, 0.4302, 0.6048], ["O", 0.6431, 0.4098, 0.7467], ["O", 0.5564, 0.7381, 0.9929], ["O", 0.7297, 0.9944, 0.1922], ["O", 0.3403, 0.9373, 0.0907], ["Si", 0.1075, 0.2554, 0.9495], ["Hf", 0.4017, 0.2925, 0.2524], ["Hf", 0.6738, 0.7205, 0.8775], ["Si", 0.5716, 0.5035, 0.675], ["O", 0.6353, 0.5597, 0.9149], ["O", 0.5936, 0.839, 0.7789], ["O", 0.2449, 0.1719, 0.5215], ["O", 0.3821, 0.7699, 0.6978], ["O", 0.4114, 0.5643, 0.9726], ["O", 0.7436, 0.9201, 0.5869], ["Si", 0.0449, 0.8783, 0.1039], ["Hf", 0.8767, 0.1172, 0.8611], ["O", 0.9622, 0.0487, 0.3422], ["O", 0.1652, 0.2433, 0.0755], ["Si", 0.9006, 0.6611, 0.0558], ["O", 0.3401, 0.1397, 0.7178], ["Si", 0.1348, 0.3225, 0.1867], ["Si", 0.5668, 0.187, 0.5796], ["O", 0.265, 0.5648, 0.795], ["O", 0.1751, 0.1752, 0.8608], ["O", 0.4387, 0.4804, 0.6905], ["O", 0.6072, 0.4807, 0.5422]]}, "structure_after_r2scan": {"lattice_angstrom": [[11.883, 0.035, -0.023], [0.035, 11.335, -0.201], [-0.023, -0.201, 11.858]], "sites_fractional": [["O", 0.8694, 0.2492, 0.3864], ["Hf", 0.7788, 0.363, 0.4681], ["Si", 0.6481, 0.9084, 0.2475], ["O", 0.2502, 0.364, 0.2429], ["Si", 0.152, 0.6157, 0.5211], ["Si", 0.9445, 0.1844, 0.2922], ["O", 0.1128, 0.9051, 0.2231], ["O", 0.5479, 0.8227, 0.5629], ["O", 0.5121, 0.095, 0.0486], ["O", 0.3883, 0.1325, 0.2306], ["O", 0.6919, 0.4507, 0.3468], ["O", 0.968, 0.9888, 0.7964], ["O", 0.9435, 0.9605, 0.0883], ["Si", 0.4935, 0.2258, 0.998], ["O", 0.9757, 0.2102, 0.9465], ["Si", 0.2772, 0.8934, 0.9796], ["Hf", 0.8543, 0.8123, 0.512], ["Si", 0.2949, 0.6203, 0.9234], ["Hf", 0.6841, 0.6234, 0.252], ["Si", 0.328, 0.2299, 0.6262], ["O", 0.5536, 0.051, 0.5291], ["O", 0.9835, 0.8274, 0.3803], ["O", 0.1083, 0.3902, 0.9211], ["O", 0.6564, 0.9048, 0.3838], ["O", 0.5945, 0.2702, 0.9197], ["Si", 0.0849, 0.4999, 0.0082], ["Si", 0.2663, 0.8276, 0.6486], ["O", 0.307, 0.9893, 0.8861], ["O", 0.2979, 0.947, 0.5849], ["Si", 0.3019, 0.4855, 0.6827], ["O", 0.1103, 0.6181, 0.3909], ["O", 0.1871, 0.5915, 0.0011], ["O", 0.0538, 0.2661, 0.2743], ["O", 0.3775, 0.2158, 0.9265], ["O", 0.1003, 0.0474, 0.6308], ["Si", 0.0579, 0.9412, 0.3438], ["O", 0.1421, 0.887, 0.0074], ["Si", 0.0506, 0.936, 0.6991], ["Si", 0.6224, 0.9294, 0.5144], ["O", 0.0428, 0.5803, 0.5967], ["O", 0.8375, 0.6635, 0.5899], ["O", 0.7809, 0.0625, 0.9906], ["O", 0.9944, 0.7429, 0.1213], ["Si", 0.3025, 0.1253, 0.8508], ["Si", 0.2023, 0.0377, 0.5407], ["O", 0.8121, 0.7067, 0.3664], ["O", 0.2073, 0.7414, 0.5556], ["O", 0.5862, 0.6458, 0.709], ["O", 0.0746, 0.4514, 0.1375], ["Si", 0.5338, 0.5959, 0.0154], ["O", 0.8509, 0.5964, 0.1706], ["O", 0.8786, 0.1672, 0.1727], ["O", 0.4474, 0.2537, 0.5661], ["O", 0.8083, 0.727, 0.978], ["O", 0.4742, 0.3198, 0.1024], ["Si", 0.6501, 0.2777, 0.7952], ["O", 0.1637, 0.8609, 0.7383], ["Si", 0.5701, 0.4913, 0.4073], ["Si", 0.8339, 0.0446, 0.1142], ["O", 0.1605, 0.9813, 0.4223], ["O", 0.3102, 0.7625, 0.931], ["O", 0.9119, 0.5169, 0.4211], ["Si", 0.4393, 0.0297, 0.1456], ["O", 0.78, 0.2371, 0.7971], ["O", 0.5244, 0.953, 0.2181], ["O", 0.2488, 0.5248, 0.5639], ["O", 0.5878, 0.1799, 0.7143], ["O", 0.6664, 0.2501, 0.5175], ["O", 0.6705, 0.7796, 0.1954], ["O", 0.5599, 0.6239, 0.3672], ["Hf", 0.9597, 0.6457, 0.3132], ["Si", 0.5214, 0.7786, 0.6878], ["Si", 0.9151, 0.5481, 0.5602], ["O", 0.9669, 0.5637, 0.9795], ["O", 0.5796, 0.555, 0.1351], ["O", 0.4757, 0.398, 0.3695], ["O", 0.2729, 0.346, 0.6878], ["O", 0.9788, 0.8576, 0.6102], ["O", 0.8585, 0.4295, 0.6039], ["O", 0.6335, 0.407, 0.7406], ["O", 0.5476, 0.7404, 0.0007], ["O", 0.7453, 0.993, 0.2013], ["O", 0.3445, 0.9408, 0.0917], ["Si", 0.104, 0.2516, 0.9503], ["Hf", 0.4021, 0.3043, 0.2469], ["Hf", 0.6625, 0.723, 0.8871], ["Si", 0.5682, 0.5049, 0.6705], ["O", 0.6234, 0.5578, 0.9157], ["O", 0.589, 0.8458, 0.7883], ["O", 0.2497, 0.1699, 0.5275], ["O", 0.3841, 0.7725, 0.6979], ["O", 0.4054, 0.5598, 0.979], ["O", 0.744, 0.9256, 0.5763], ["Si", 0.0502, 0.8758, 0.1053], ["Hf", 0.8708, 0.1142, 0.865], ["O", 0.9739, 0.0531, 0.3349], ["O", 0.1537, 0.24, 0.0774], ["Si", 0.8961, 0.659, 0.0554], ["O", 0.3429, 0.1335, 0.7225], ["Si", 0.1323, 0.33, 0.1855], ["Si", 0.5666, 0.1842, 0.5797], ["O", 0.2691, 0.5648, 0.7959], ["O", 0.1738, 0.1709, 0.862], ["O", 0.436, 0.4907, 0.6735], ["O", 0.6104, 0.4865, 0.5402]]}, "run_times": ["r²SCAN and HSE06 on the channel in our DFT code, 2 runs (3 to 12 atoms): 24 to 45 s each on 16 vCPUs (AMD EPYC, Intel Xeon).", "melt, quench and vibrations of the glass with PET-MAD, 6 runs (105 atoms): 878 to 936 s each on 4 vCPUs (Intel Xeon).", "r²SCAN relaxation of the glass in our DFT code, 6 runs (105 atoms): 92 to 231 s each on 16 vCPUs (AMD EPYC, Intel Xeon).", "levels of the glass in our DFT code, once with HSE06 and twice with dielectric-dependent PBE0, 6 runs (105 atoms): 227 to 608 s each on 16 vCPUs (AMD EPYC, Intel Xeon).", "melt and quench of the film with PET-MAD, 16 runs (147 atoms): 2,229 to 2,864 s each on 4 vCPUs (AMD EPYC).", "relaxation of the sheet on the film with PET-MAD and D3, 16 runs (183 atoms): 374 to 1,262 s each on 4 vCPUs (AMD EPYC).", "r²SCAN+rVV10 relaxation of the stack in our DFT code, 16 runs (183 atoms): 107 to 355 s each on 16 vCPUs (AMD EPYC, Intel Xeon)."]}